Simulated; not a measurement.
{"formula": "FeCoGeSi", "space_group": "P2_1", "property": "electric field gradients and quadrupole couplings", "method": {"name": "r²SCAN", "program": "dft", "known_error": "In our tests on 74 crystals, none a known magnet or with a U, 83 quadrupole couplings lay typically 10% from the measured ones, but small ones can be far off, and in four salts with nearly degenerate d orbitals Fe's Mössbauer splittings were mostly 1.6 to 3 times too large."}, "notes": ["The gradients are for atoms at rest. Vzz is the tensor's principal value of largest size. A coupling is the size of eQVzz/h, for the isotope's tabulated quadrupole moment Q (Stone, IAEA, INDC(NDS)-0833, 2021).", "The gradients are those of the magnetic state, whose order, uneven filling of the orbitals or slight distortion can give a site a gradient or an asymmetry that the structure's symmetry forbids. Where it makes a site's atoms differ, the largest is given. An NQR line leaves out the hyperfine field of that order, which would split it.", "The remaining notes are on the crystal's structure and ground state.", "r²SCAN puts the magnetic metals Cr, Fe and Co too low in energy beside many of their compounds, so one that has been made can seem unstable, most of all where that element is among its competing phases.", "r²SCAN can give a metal moments that are too large, or that the real one lacks, and can choose the wrong order."], "caution": "Some of these results are doubtful; see the notes after them.", "values": {"sites": {"Fe": {"Vzz_1e21_V_per_m2": -2.09, "asymmetry": 0.83}, "Co": {"Vzz_1e21_V_per_m2": 3.67, "asymmetry": 0.17, "Vzz_axis": "towards a neighbouring Ge", "isotope": "59Co", "quadrupole_coupling_size_MHz": 37.3, "highest_NQR_line_MHz": 7.96}, "Ge": {"Vzz_1e21_V_per_m2": -6.74, "asymmetry": 0.43, "isotope": "73Ge", "quadrupole_coupling_size_MHz": 32.0, "highest_NQR_line_MHz": 5.25}, "Si": {"Vzz_1e21_V_per_m2": -3.63, "asymmetry": 0.23}}}, "structure": {"cell": {"a": 4.531, "b": 4.489, "c": 4.526, "beta": 90.67}, "sites": [["Fe", "2a", 0.1314, 0, 0.3826], ["Co", "2a", 0.3606, 0.2722, 0.894], ["Ge", "2a", 0.3415, 0.4794, 0.407], ["Si", "2a", 0.1564, 0.7972, 0.914]], "relaxed_in": "r²SCAN", "starting_structure": "a calculated one, made by putting other elements into a structure from the Materials Project or the Crystallography Open Database and relaxing it with the learned potential PET-OMat"}, "ground_state": {"method": "r²SCAN", "program": "dft", "energy_above_hull_meV_per_atom": 146, "magnetic_order": "ferromagnetic", "kind_of_order_is_decided_in_this_method": false}, "notes_on_the_results": {"notes": ["By Löwdin's projections, Co's d orbitals hold 8.04 electrons, and dxy + dx²−y² − (dxz + dyz)/2 − dz² is +0.11, with z along the axis of Vzz. These counts move charge from anions to cations, so they compare only between sites with like neighbours, and to about 0.03 electron. A positive imbalance makes Vzz more positive, but uneven p orbitals, which aren't counted, often outweigh it.", "At Fe, Ge and Si, a coarser mesh of k-points may change the gradient by up to a quarter, or by 0.04 × 10²¹ V/m² where it is small.", "Where the asymmetry is near 1, Vzz's sign and axis say little.", "The remaining notes are on the crystal's structure and ground state.", "The magnetic order is undecided, since the lowest states are too close to rank with confidence."]}, "run_times": {"this_property": ["r²SCAN single point with electric field gradients, 2 runs (8 atoms, spin-polarised): 2.5 min (1,960 k-points) and 6.0 min (4,212 k-points) on 16 vCPUs (AMD EPYC).", "r²SCAN single point (8 atoms, 972 k-points, spin-polarised): 1.7 min on 16 vCPUs (AMD EPYC).", "Together these used 2.7 vCPU-hours."]}}